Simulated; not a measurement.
{"property": "hyperfine couplings of a paramagnetic defect, as ESR and ENDOR would see them", "host": "wurtzite GaN", "formula": "GaN", "defect": "Mg on a site of Ga next to Mn on a site of Ga", "symbol": "Mg_Ga–Mn_Ga", "charge": -1, "spin_S": "2", "method": "Every coupling is calculated by DFT, and not measured, in the plane-wave PAW program VASP 6.6.1 (a patched build), with the tensors as in Szász, Hornos, Marsman and Gali (Phys. Rev. B 88, 075202). Each is under its method's name: the screened hybrid HSE06; DD-PBE0, an unscreened hybrid with a share of 1/ε∞ = 0.184 of exact exchange (with ε∞ from r²SCAN in our DFT code); the meta-GGA r²SCAN; or the GGA PBEsol. With less exact exchange a trapped carrier tends to spread further. The cell has 156 sites, on r²SCAN's lattice from our DFT code, with the Γ point alone, a cutoff of 405 eV and the PAW files Ga_d_GW, Mg_pv, Mn_pv and N. The starting structure and the spin came from an earlier search over sites, shapes and spins, in r²SCAN and HSE06 in our DFT code. HSE06 relaxed it at that spin, aiming at forces under 0.05 eV/Å. Each method was then made self-consistent at that one structure and spin, from HSE06's orbitals. To show the one k-point's error, which is probably smaller in the hybrids, PBEsol was also run on a 2×2×2 Monkhorst–Pack mesh. The contact term includes VASP's perturbative term for the core's polarisation at Mn and N, which VASP finds with a GGA's potential in every method. It leaves out the frozen core's polarisation at Ga and Mg. No zero-field splitting is given, since this method can't give one for spins on heavier atoms or on separate anions. The calculation is scalar-relativistic, with no spin–orbit coupling, and so has no g shift and no orbital term. It has no vibrations either. Nuclear spins, moments and abundances are from EasySpin's table, after Stone (IAEA INDC(NDS)-0658 and 0650).", "lab_check": "For transition-metal guests' own nuclei, the method missed its check against 28 measured couplings: HSE06's median error in a coupling's size was 39%, with 8 within 30%. DD-PBE0's was 39%, r²SCAN's 51% and PBEsol's 48%. Even the 16 d³ and d⁵ ions of V to Fe, which have little orbital moment, were all too small in size in HSE06, by 30 to 57%. The 5 d⁷ and d⁸ ions of Co, Ni and Cu, whose orbital term is left out, were all too large, by 15 to 216%. For nuclei other than transition-metal guests' own, the method passed its check against 73 measured couplings of 45 centres: HSE06's median error in a coupling's size was 7%, with 65 within 30%. DD-PBE0's was 7%, r²SCAN's 10% and PBEsol's 19%. HSE06's median error in 16 measured quadrupole couplings' sizes was 8%, and 58 of 71 centres had the point group of their source's model. Signs weren't checked, and many of the measured values were read from abstracts or from others' tables. Another 8 measured centres have no finished calculation.", "known_error": "In tests in HSE06 on a few centres, the largest coupling of the atom with the most spin changed by up to 7% in a cell twice as large (5 centres, in SiC, AlN, Si₃N₄ and HfO₂), by up to 3% with a higher cutoff and finer grids (9 centres), and by under 1% when relaxed further (10). In the first two of those tests, weaker couplings changed by up to 11% and 6%. All of those were at the Γ point. For five more centres in smaller cells of InGaZnO₄, In₂O₃ and ZnO, three of them at a mean-value point, the higher cutoff and finer grids changed none by over 4%. In narrower gaps the spin reaches further, and the errors are larger: for Se⁺ in Si, in PBEsol, 512 sites on a mesh changed the nearest Si's coupling by about 20%, and a weaker one by over a factor of two. Each PAW file was tested on a few small radicals or free ions, against all-electron X2C in PySCF in the same functional, with the coupling's operator by our own code. Each isotope below has VASP's error in a for the worst test with s-like spin, and for the worst with pure p or d spin, whose a comes from polarisation alone, where there was such a test. Those errors are percentages of the all-electron HSE06 value, and a positive one lies on the side away from zero. With p or d spin, much of r²SCAN's and PBEsol's difference from HSE06 in a is this error in the core's treatment, so b and the atoms' spins compare the functionals more fairly. The field gradients weren't tested in that way. Quadrupole couplings of B, Zn, Ga, Ge and In may be somewhat off. Searching 61 defects again, with three times the random moves, found a lower state at 7 of their 183 stable charges (4%).", "definitions": "Couplings are for H = S·A·I, with the state's whole spin S, and include the sign of the isotope's magnetic moment. The isotropic part a is the contact term. The axial part b is half of the dipolar principal value of largest size, so an axial tensor has a + 2b along its axis and a − b across it. At g = 2, 28.0 MHz splits a line by 1 mT. Vzz is the electric field gradient's principal value of largest size, and η is |Vxx − Vyy|/|Vzz|. In the methods other than HSE06, b and Vzz are from the principal values whose axes lie nearest to HSE06's. An atom's spin is the net spin, in electrons, of all the space that is nearer to it than to any other atom, so a vacancy's is shared among its neighbours. The parts by angular momentum are those within its PAW sphere, which misses much of a diffuse orbital and can take in some of a neighbour's. Places are in Å from the defect's middle. They and the axes are in the Cartesian frame of the primitive cell below. A small v is a vacancy.", "notes": ["Spin lies in the d shell of Mn. Except in high-spin d⁵ and octahedral d³, the missing orbital term can change its couplings by up to a factor of three, or even their sign."], "structure_in_HSE06": {"in_words": "One Mn lies on a 4-fold site of Ga, with 4 N at 1.89 to 2.02 Å. One Mg lies on a 4-fold site of Ga, with 4 N at 2.03 to 2.09 Å. Those two atoms are 3.13 Å apart.", "atoms_as_element_x_y_z_spin": ["Mn 0.79 -0.46 -1.27 3.82", "Mg -0.79 0.46 1.27 0.00", "N 0.93 -0.53 0.61 -0.08", "N 2.42 0.51 -1.90 0.03", "N 0.77 -2.35 -1.90 0.03", "N -0.86 0.50 -1.94 0.07", "N -2.47 -0.50 0.64 0.00", "N -0.80 2.39 0.64 0.00", "N -0.80 0.46 3.33 0.00"]}, "spin_on_all_atoms_by_element": {"HSE06": {"Ga": 0.1, "Mg": 0.0, "Mn": 3.82, "N": 0.08}, "DD-PBE0": {"Ga": 0.11, "Mg": 0.0, "Mn": 3.76, "N": 0.13}, "r²SCAN": {"Ga": 0.12, "Mg": 0.0, "Mn": 3.71, "N": 0.17}, "PBEsol": {"Ga": 0.15, "Mg": 0.0, "Mn": 3.54, "N": 0.3}, "PBEsol on the mesh": {"Ga": 0.16, "Mg": 0.0, "Mn": 3.53, "N": 0.3}}, "isotopes": {"⁵⁵Mn": {"I": "5/2", "γ/2π_MHz/T": 10.529, "Q_barn": 0.33, "natural_abundance_percent": 100.0, "tests_on_radicals": {"with pure d spin": {"all_electron_a_in_HSE06_MHz": -291, "VASP's_error_percent": {"HSE06": -9, "r²SCAN": 13, "PBEsol": 0}}}}, "²⁵Mg": {"I": "5/2", "γ/2π_MHz/T": -2.608, "Q_barn": 0.199, "natural_abundance_percent": 10.0, "tests_on_radicals": {"with s-like spin": {"all_electron_a_in_HSE06_MHz": -177, "VASP's_error_percent": {"HSE06": 0, "r²SCAN": -6, "PBEsol": 0}}, "VASP's_error_in_b_in_HSE06_percent": 1}}, "⁶⁹Ga": {"I": "3/2", "γ/2π_MHz/T": 10.248, "Q_barn": 0.171, "natural_abundance_percent": 60.108, "tests_on_radicals": {"with s-like spin": {"all_electron_a_in_HSE06_MHz": 1783, "VASP's_error_percent": {"HSE06": -1, "r²SCAN": -3, "PBEsol": 0}}, "with pure p spin": {"all_electron_a_in_HSE06_MHz": -310, "VASP's_error_percent": {"HSE06": 22, "r²SCAN": 31, "PBEsol": 5}}, "VASP's_error_in_b_in_HSE06_percent": -2}}, "¹⁴N": {"I": "1", "γ/2π_MHz/T": 3.078, "Q_barn": 0.02044, "natural_abundance_percent": 99.632, "tests_on_radicals": {"with s-like spin": {"all_electron_a_in_HSE06_MHz": 127, "VASP's_error_percent": {"HSE06": 2, "r²SCAN": 13, "PBEsol": 5}}, "with pure p spin": {"all_electron_a_in_HSE06_MHz": 26.2, "VASP's_error_percent": {"HSE06": 6, "r²SCAN": 67, "PBEsol": 22}}, "VASP's_error_in_b_in_HSE06_percent": 3}}}, "about_the_shells": "No symmetry was imposed on the runs. The approximate point group has those of the crystal's operations that keep the nearby atoms within 0.07 Å (0.2 Å in a flexible network, if its bonds match), and the main spins and their couplings within 15%, in HSE06 or on a mesh if one was run. Spins and tensors are averaged over it, since the supercell and its k-point often have less symmetry than the defect. Where they split like nuclei by more than that, the group found is too low. A shell is the nuclei of one element that lie about as far from the defect's middle and whose principal values match within about 5% of the largest, by symmetry or by chance. Its values are their mean, and its place, neighbours and axis are those of one of them. Only the defect's own atoms, those with the most spin and the most strongly coupled are given, and none that lies nearly as close to the defect's image in the next cell. The values are for one frozen structure, whose spin can be gathered on fewer atoms than ESR finds. A real centre that hops or tunnels between like distortions shows their average, and one on another of the host's sites may differ.", "approximate_point_group": "Cs", "shells": [{"nucleus": "⁵⁵Mn", "count": 1, "role": "the defect's own and the one with the most spin in HSE06", "place_Å": "0.79 -0.46 -1.27", "neighbours": "4 N at 1.89 to 2.02 Å", "spin_on_each_atom": {"HSE06": 3.821, "DD-PBE0": 3.757, "r²SCAN": 3.708, "PBEsol": 3.538, "PBEsol on the mesh": 3.534}, "spin_in_its_sphere_in_HSE06": {"s": 0.024, "p": 0.051, "d": 3.656}, "isotropic_a_MHz": {"HSE06": -101, "DD-PBE0": -98.1, "r²SCAN": -72.8, "PBEsol": -84.9, "PBEsol on the mesh": -84.8}, "core's_part_of_a_in_HSE06_MHz": -236, "axial_b_MHz": {"HSE06": -22.4, "DD-PBE0": -21.6, "r²SCAN": -20.4, "PBEsol": -17.7, "PBEsol on the mesh": -17.8}, "principal_values_in_HSE06_MHz": [-146, -96.1, -61.1], "axis_of_b_in_HSE06": "0.19 -0.11 0.98", "quadrupole_coupling_eQVzz/h_MHz": {"HSE06": 60.5, "DD-PBE0": 55.7, "r²SCAN": 50.9, "PBEsol": 35.4, "PBEsol on the mesh": 35.7}, "η_in_HSE06": 0.82}, {"nucleus": "²⁵Mg", "count": 1, "role": "the defect's own", "place_Å": "-0.79 0.46 1.27", "from_the_nearest_atom_with_the_most_spin_Å": 3.13, "neighbours": "4 N at 2.03 to 2.09 Å", "spin_on_each_atom": {"HSE06": 0.001, "DD-PBE0": 0.001, "r²SCAN": 0.002, "PBEsol": 0.004, "PBEsol on the mesh": 0.004}, "spin_in_its_sphere_in_HSE06": {"s": 0.001}, "isotropic_a_MHz": {"HSE06": -0.44, "DD-PBE0": -0.44, "r²SCAN": -0.48, "PBEsol": -0.47, "PBEsol on the mesh": -0.48}, "axial_b_MHz": {"HSE06": -0.15, "DD-PBE0": -0.15, "r²SCAN": -0.15, "PBEsol": -0.14, "PBEsol on the mesh": -0.14}, "principal_values_in_HSE06_MHz": [-0.75, -0.31, -0.27], "axis_of_b_in_HSE06": "-0.47 0.27 0.84", "quadrupole_coupling_eQVzz/h_MHz": {"HSE06": -3.14, "DD-PBE0": -3.11, "r²SCAN": -3.16, "PBEsol": -3.09, "PBEsol on the mesh": -3.11}, "η_in_HSE06": 0.92}, {"nucleus": "⁶⁹Ga", "count": 2, "place_Å": "2.41 0.46 1.30", "from_the_nearest_atom_with_the_most_spin_Å": 3.18, "neighbours": "4 N at 1.92 to 1.96 Å", "spin_on_each_atom": {"HSE06": 0.013, "DD-PBE0": 0.014, "r²SCAN": 0.016, "PBEsol": 0.019, "PBEsol on the mesh": 0.019}, "spin_in_its_sphere_in_HSE06": {"s": 0.005, "p": 0.01}, "isotropic_a_MHz": {"HSE06": 25.5, "DD-PBE0": 26.6, "r²SCAN": 31.0, "PBEsol": 32.9, "PBEsol on the mesh": 33.1}, "axial_b_MHz": {"HSE06": 1.56, "DD-PBE0": 1.64, "r²SCAN": 1.71, "PBEsol": 1.92, "PBEsol on the mesh": 1.9}, "principal_values_in_HSE06_MHz": [28.7, 24.2, 23.7], "axis_of_b_in_HSE06": "0.74 0.55 0.38", "quadrupole_coupling_eQVzz/h_MHz": {"HSE06": -6.89, "DD-PBE0": -6.83, "r²SCAN": -6.74, "PBEsol": -6.44, "PBEsol on the mesh": -6.47}, "η_in_HSE06": 0.83}, {"nucleus": "⁶⁹Ga", "count": 2, "place_Å": "3.98 -0.45 -1.27", "from_the_nearest_atom_with_the_most_spin_Å": 3.18, "neighbours": "4 N at 1.93 to 1.95 Å", "spin_on_each_atom": {"HSE06": 0.009, "DD-PBE0": 0.01, "r²SCAN": 0.011, "PBEsol": 0.013, "PBEsol on the mesh": 0.013}, "spin_in_its_sphere_in_HSE06": {"s": 0.003, "p": 0.004, "d": 0.002}, "isotropic_a_MHz": {"HSE06": 14.0, "DD-PBE0": 14.9, "r²SCAN": 17.1, "PBEsol": 19.0, "PBEsol on the mesh": 19.4}, "axial_b_MHz": {"HSE06": 0.86, "DD-PBE0": 0.88, "r²SCAN": 0.87, "PBEsol": 0.93, "PBEsol on the mesh": 0.92}, "principal_values_in_HSE06_MHz": [15.8, 13.6, 12.7], "axis_of_b_in_HSE06": "0.89 -0.40 0.23", "quadrupole_coupling_eQVzz/h_MHz": {"HSE06": -4.15, "DD-PBE0": -4.03, "r²SCAN": -3.93, "PBEsol": -3.56, "PBEsol on the mesh": -3.57}, "η_in_HSE06": 0.3}, {"nucleus": "⁶⁹Ga", "count": 2, "place_Å": "2.38 2.33 -1.27", "from_the_nearest_atom_with_the_most_spin_Å": 3.21, "neighbours": "4 N at 1.92 to 1.95 Å", "spin_on_each_atom": {"HSE06": 0.011, "DD-PBE0": 0.012, "r²SCAN": 0.013, "PBEsol": 0.016, "PBEsol on the mesh": 0.016}, "spin_in_its_sphere_in_HSE06": {"s": 0.003, "p": 0.005, "d": 0.003}, "isotropic_a_MHz": {"HSE06": 13.0, "DD-PBE0": 13.9, "r²SCAN": 15.9, "PBEsol": 17.6, "PBEsol on the mesh": 19.2}, "axial_b_MHz": {"HSE06": 0.91, "DD-PBE0": 0.93, "r²SCAN": 0.95, "PBEsol": 1.01, "PBEsol on the mesh": 1.0}, "principal_values_in_HSE06_MHz": [14.8, 12.6, 11.6], "axis_of_b_in_HSE06": "0.05 0.95 0.32", "quadrupole_coupling_eQVzz/h_MHz": {"HSE06": -4.27, "DD-PBE0": -4.18, "r²SCAN": -4.1, "PBEsol": -3.81, "PBEsol on the mesh": -3.81}, "η_in_HSE06": 0.35}, {"nucleus": "⁶⁹Ga", "count": 2, "place_Å": "-0.81 2.32 -1.27", "from_the_nearest_atom_with_the_most_spin_Å": 3.21, "neighbours": "4 N at 1.92 to 1.96 Å", "spin_on_each_atom": {"HSE06": 0.007, "DD-PBE0": 0.008, "r²SCAN": 0.009, "PBEsol": 0.011, "PBEsol on the mesh": 0.011}, "spin_in_its_sphere_in_HSE06": {"s": 0.002, "p": 0.003, "d": 0.002}, "isotropic_a_MHz": {"HSE06": 10.4, "DD-PBE0": 11.3, "r²SCAN": 12.9, "PBEsol": 14.7, "PBEsol on the mesh": 15.2}, "axial_b_MHz": {"HSE06": 0.72, "DD-PBE0": 0.74, "r²SCAN": 0.72, "PBEsol": 0.81, "PBEsol on the mesh": 0.81}, "principal_values_in_HSE06_MHz": [11.9, 10.1, 9.26], "axis_of_b_in_HSE06": "-0.26 0.92 0.29", "quadrupole_coupling_eQVzz/h_MHz": {"HSE06": -10.9, "DD-PBE0": -10.8, "r²SCAN": -10.6, "PBEsol": -10.6, "PBEsol on the mesh": -10.6}, "η_in_HSE06": 0.16}, {"nucleus": "⁶⁹Ga", "count": 2, "place_Å": "2.38 0.47 -3.85", "from_the_nearest_atom_with_the_most_spin_Å": 3.17, "neighbours": "4 N at 1.95 to 1.96 Å", "spin_on_each_atom": {"HSE06": 0.003, "DD-PBE0": 0.004, "r²SCAN": 0.004, "PBEsol": 0.006, "PBEsol on the mesh": 0.006}, "spin_in_its_sphere_in_HSE06": {"s": 0.002, "p": 0.001}, "isotropic_a_MHz": {"HSE06": 8.76, "DD-PBE0": 9.39, "r²SCAN": 11.1, "PBEsol": 12.4, "PBEsol on the mesh": 12.6}, "axial_b_MHz": {"HSE06": 0.66, "DD-PBE0": 0.67, "r²SCAN": 0.64, "PBEsol": 0.72, "PBEsol on the mesh": 0.73}, "principal_values_in_HSE06_MHz": [10.1, 8.2, 7.99], "axis_of_b_in_HSE06": "-0.47 -0.25 0.85", "quadrupole_coupling_eQVzz/h_MHz": {"HSE06": 2.32, "DD-PBE0": 2.41, "r²SCAN": 2.55, "PBEsol": 2.71, "PBEsol on the mesh": 2.81}, "η_in_HSE06": 0.34}, {"nucleus": "¹⁴N", "count": 1, "place_Å": "0.93 -0.53 0.61", "from_the_nearest_atom_with_the_most_spin_Å": 1.89, "neighbours": "1 Mn at 1.89 Å, 2 Ga at 1.92 Å and 1 Mg at 2.09 Å", "spin_on_each_atom": {"HSE06": -0.077, "DD-PBE0": -0.052, "r²SCAN": -0.037, "PBEsol": 0.02, "PBEsol on the mesh": 0.018}, "spin_in_its_sphere_in_HSE06": {"s": -0.004, "p": -0.076}, "isotropic_a_MHz": {"HSE06": -1.63, "DD-PBE0": -1.01, "r²SCAN": -0.16, "PBEsol": 0.49, "PBEsol on the mesh": 0.49}, "core's_part_of_a_in_HSE06_MHz": 1.3, "axial_b_MHz": {"HSE06": -2.12, "DD-PBE0": -1.92, "r²SCAN": -1.83, "PBEsol": -1.4, "PBEsol on the mesh": -1.4}, "principal_values_in_HSE06_MHz": [-5.87, 1.02, -0.05], "axis_of_b_in_HSE06": "-0.35 0.20 0.91", "quadrupole_coupling_eQVzz/h_MHz": {"HSE06": -1.64, "DD-PBE0": -1.57, "r²SCAN": -1.53, "PBEsol": -1.29, "PBEsol on the mesh": -1.29}, "η_in_HSE06": 0.47}], "agreement_between_methods": {"about": "Each is against HSE06. The overlap is 1 − Σ|s − s′|/Σ(|s| + |s′|) over all atoms, and is 1 where their spins are the same. The counts and the mean are over the shells above that have a principal value of 5 MHz or more in HSE06, and the mean is of the changes' sizes, in the principal value whose axis lies nearest to that of HSE06's largest.", "DD-PBE0": {"overlap_of_the_atoms'_spins": 0.98, "shells_with_the_same_sign_of_a": "7 of 7", "same_strongest_shell": true, "mean_change_in_the_largest_principal_value_percent": 7}, "r²SCAN": {"overlap_of_the_atoms'_spins": 0.97, "shells_with_the_same_sign_of_a": "7 of 7", "same_strongest_shell": true, "mean_change_in_the_largest_principal_value_percent": 23}, "PBEsol": {"overlap_of_the_atoms'_spins": 0.93, "shells_with_the_same_sign_of_a": "6 of 7", "same_strongest_shell": true, "mean_change_in_the_largest_principal_value_percent": 35}}, "host_crystal": {"space_group": "P6_3mc", "primitive_cell_Å": ["3.1839 0.0000 0.0000", "-1.5920 2.7574 0.0000", "0.0000 0.0000 5.1846"], "supercell_matrix": [[3, -1, 1], [-2, -3, 2], [1, -2, -2]], "nearest_image_Å": 12.6}, "run_times": ["a rough start in PBEsol or PBEsol+U, an HSE06 relaxation, and the couplings in HSE06 and then in the three other methods, and in PBEsol on a mesh, in VASP (156 atoms): 9,068 s on 32 vCPUs (AMD EPYC)."]}